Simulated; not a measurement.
{"formula": "LaPO4", "space_group": "P2_1/c", "property": "the elastic constants, and the bulk, shear and Young's moduli", "method": {"name": "small strains, starting from the crystal as relaxed in vdW-DF3-opt2", "program": "VASP 6.6.1", "run_in": "vdW-DF3-opt2", "as_run": ["VASP strained the relaxed crystal, in vdW-DF3-opt2."], "in_general": "The cell is strained slightly along each independent direction, its atoms are relaxed, and the elastic constants are read from the stresses, in the ground state's own method and magnetic order. The moduli are Hill's means for a dense polycrystal at 0 K. They say how a perfect crystal gives at first, and nothing of when it yields or breaks. Our DFT code, VASP or ABINIT gives the forces and stresses, and our own scripts fit the constants to them. Outside our DFT code they also relax the atoms, and they correct VASP's stress for its cutoff."}, "notes": ["VASP strained the relaxed crystal, in vdW-DF3-opt2."], "structure": {"cell": {"a": 6.502, "b": 7.078, "c": 8.285, "beta": 126.55}, "sites": [["La", "4e", 0.1797, 0.1597, 0.2815], ["P", "4e", 0.3096, 0.664, 0.196], ["O", "4e", 0.1172, 0.6676, 0.6193], ["O", "4e", 0.1964, 0.5068, 0.2516], ["O", "4e", 0.3307, 0.6081, 0.0252], ["O", "4e", 0.4137, 0.2149, 0.1268]], "relaxed_in": "vdW-DF3-opt2", "starting_structure": "a measured one from the Crystallography Open Database"}, "values": {"bulk_modulus_in_GPa": 115, "shear_modulus_in_GPa": 53, "Young's_modulus_in_GPa": 139}, "notes_on_the_results": {"notes": ["Elastic constants in GPa (atoms relaxed under strains of about 1%, x along a and y in the plane of a and b): C₁₁ = 249, C₁₂ = 71.0, C₁₃ = 67.8, C₂₂ = 210, C₂₃ = 68.1, C₃₃ = 188, C₄₄ = 46.7, C₅₅ = 42.9, C₆₆ = 45.8, C₁₅ = −2.4, C₂₅ = −16.8, C₃₅ = −16.6, C₄₆ = −12.8.", "A polycrystal, by Hill's mean: bulk modulus 115 GPa, shear modulus 53.3 GPa, Young's modulus 139 GPa, Poisson's ratio 0.30."]}, "run_times": {"this_calculation": ["The learned potential PET-OMat, finite-difference Hessian to precondition DFT's relaxation, 9 runs (24 atoms): 10 to 14 s each on 4 vCPUs, summing to 1.9 min.", "VASP, vdW-DF3-opt2 relaxation in a fixed cell for the elastic constants, 9 runs (24 atoms, 60 k-points): from 5.1 min (2 steps) to 24 min (8 steps) on 32 vCPUs, summing to 1.7 h.", "Together these used 56 vCPU-hours."]}}